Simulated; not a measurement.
{"formula": "Rh2InGa", "space_group": "P4/mmm", "property": "relaxed structure and formation energy", "method": {"name": "r²SCAN", "program": "dft", "known_error": "On alloys and other crystals with few anions or none in our tests, it missed measured formation enthalpies by 0.05 eV per atom and volumes by 1.5% on average. Its competing phases and elements may have used any of our builds. Put on one zero, their energies agreed within 0.13 meV per atom in nine of ten, but about one magnetic run in fifty ended in another state."}, "notes": ["A learned potential took the relaxation's first steps, and DFT finished it. No distortion of lower symmetry was looked for, except any that an order of spins or orbitals brings, so the crystal may be unstable against one.", "The hull is built from a list of measured and predicted phases of these elements, in the same method. Most of those were relaxed by a learned potential and then loosely by DFT, which in a few left the potential's cell as it was.", "In our tests the cohesive energies of 22 transition metals missed by 0.4 eV per atom on average, and a compound carries its elements' errors in proportion.", "The states at the Fermi level are averaged over about 0.1 eV.", "The formation energy is relative to fcc Rh, tetragonal In and α-Ga."], "structure": {"cell": {"a": 4.309, "c": 3.246}, "sites": [["Rh", "2e", 0, 0.5, 0.5], ["In", "1a", 0, 0, 0], ["Ga", "1c", 0.5, 0.5, 0]], "relaxed_in": "r²SCAN", "before_relaxation": {"source": "a calculated one from the Alexandria database", "space_group": "P4/mmm", "cell": {"a": 4.357, "c": 3.276}, "sites": [["Rh", "2e", 0, 0.5, 0.5], ["In", "1a", 0, 0, 0], ["Ga", "1c", 0.5, 0.5, 0]]}}, "values": {"formation_energy_eV_per_atom": -0.557, "energy_above_hull_meV_per_atom": 69, "cohesive_energy_eV_per_atom": 4.59, "band_gap_eV": 0.0, "states_at_fermi_level_per_eV_per_atom": 0.33, "unenhanced_sommerfeld_coefficient_mJ_per_K2_per_mol_of_atoms": 0.78, "density_g_per_cm3": 10.75, "volume_Å3_per_atom": 15.07, "magnetic_order": "none", "dimensions_of_bonding": 3, "is_polar": false, "nearest_neighbours_Å": {"Rh–Ga": 2.7, "Rh–In": 2.7}, "neighbours": {"Rh": "4 In at 2.70 Å, 4 Ga at 2.70 Å and 4 Rh at 3.05 Å", "In": "8 Rh at 2.70 Å and 4 Ga at 3.05 Å", "Ga": "8 Rh at 2.70 Å and 4 In at 3.05 Å"}, "shortest_distances_of_other_pairs_Å": {"In–In": 3.25, "Ga–Ga": 3.25}, "lowest_mixture_of_other_formulas": [{"formula": "Rh5InGa4", "space_group": "P4/mmm", "share_of_atoms": 0.625, "formation_energy_eV_per_atom": -0.693, "structure_is_from": "OQMD"}, {"formula": "RhIn", "space_group": "Pm-3m", "share_of_atoms": 0.375, "formation_energy_eV_per_atom": -0.515, "structure_is_from": "the Materials Project"}], "energy_above_that_mixture_meV_per_atom": 69}, "notes_on_the_results": {"notes": ["Another structure of this formula, one from Alexandria in space group P4/mmm too but with its atoms arranged differently, lies 60 meV per atom below the crystal. That structure has a formation energy of −0.618 eV per atom and 15.0 Å³ per atom, and is listed with 4 atoms in its primitive cell. On its own mesh of k-points, that structure's gap is zero in r²SCAN.", "No lower state came from starting with parallel spins."]}, "run_times": {"relaxation_and_ground_state": ["The learned potential PET-MAD, first guess at the structure, which DFT may not use (4 atoms): 14 s on 4 vCPUs (Intel Xeon).", "r²SCAN single point, 4 runs (4 atoms): from 6 s (504 k-points, light settings) to 14 s (504 k-points, spin-polarised, light settings) on 4 vCPUs (Intel Xeon), summing to 38 s.", "r²SCAN relaxation (4 atoms, 576 k-points, 6 steps): 13 s on 4 vCPUs (Intel Xeon).", "r²SCAN relaxation (4 atoms, 3,388 k-points, 7 steps): 18 s on 16 vCPUs (Intel Xeon).", "r²SCAN single point with band energies (4 atoms, 700 k-points, bands at 326 k-points): 12 s on 4 vCPUs (Intel Xeon).", "Together these used 9.9 vCPU-minutes."]}}